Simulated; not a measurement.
{"formula": "Sc3CuIn2", "space_group": "P4/mmm", "property": "Bader charges", "method": {"name": "r²SCAN, with Bader's analysis of the density", "program": "our DFT code", "known_error": "In our tests on over 100 crystals, our DFT code's and VASP's mean charges of an element differed by 0.01 e in the median, and by about 0.3 e at most, in perchlorates, where our DFT code's match a calculation with all the electrons."}, "notes": ["Sites are numbered by element in the order of the structure's list, and are given only where an element's atoms differ by 0.05 e or more.", "A Bader charge is not an oxidation state: in a salt it's usually smaller, and in an alloy it also counts how the atoms share the space.", "Our own script averages the atoms' charges, and gives any maximum of the density on a bond between two like atoms of a non-metal or metalloid to those atoms.", "Electrons between the atoms, as in an electride, count as an atom's unless the density has a maximum there.", "The remaining notes are on the crystal's structure and ground state.", "r²SCAN can give a metal moments that are too large, or that the real one lacks, and can choose the wrong order."], "structure": {"cell": {"a": 3.292, "c": 11.38}, "sites": [["Sc", "1a", 0, 0, 0], ["Sc", "2g", 0, 0, 0.363], ["Cu", "1d", 0.5, 0.5, 0.5], ["In", "2h", 0.5, 0.5, 0.1822]], "relaxed_in": "r²SCAN", "starting_structure": "a calculated one from the Alexandria database"}, "values": {"mean_charges_e": {"Sc": 1.38, "Cu": -1.58, "In": -1.28}, "charges_of_unlike_sites_e": {"Sc1": 1.27, "Sc2": 1.43}, "mean_basin_volumes_Å3": {"Sc": 12.9, "Cu": 23.1, "In": 30.8}}, "ground_state": {"method": "r²SCAN", "program": "our DFT code", "energy_above_hull_meV_per_atom": 22, "magnetic_order": "antiferromagnetic"}, "run_times": {"this_property": ["Our DFT code, r²SCAN single point with Bader charges (12 atoms, 484 k-points, spin-polarised): 37 s on 16 vCPUs (AMD EPYC)."]}}